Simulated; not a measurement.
{"formula": "CsRb2MnBr5", "space_group": "I4/mcm", "property": "altermagnetism and spin splitting", "method": {"name": "r²SCAN+U+rVV10 (U = 1.7 eV on Mn)", "program": "dft", "known_error": "Its classing of a given order agreed with a second analysis for all 137 antiferromagnets in our tests, so it is as sure as the calculated order and structure."}, "notes": ["These values belong to the calculated collinear order, which may well not be the real one, and another order would have others.", "The remaining notes are on the crystal's structure and ground state.", "In our tests on five chlorides and bromides, the gap in r²SCAN with a U was up to 1.5 eV too narrow.", "r²SCAN+U+rVV10 can choose the wrong magnetic order, or give one to a crystal that really has none."], "caution": "The crystal's structure or ground state is in some doubt; see the notes after the results.", "structure": {"cell": {"a": 9.164, "c": 15.219}, "sites": [["Cs", "4a", 0, 0, 0.25], ["Rb", "8h", 0.1564, 0.6564, 0], ["Mn", "4b", 0, 0.5, 0.25], ["Br", "4c", 0, 0, 0], ["Br", "16l", 0.1504, 0.6504, 0.3523]], "relaxed_in": "r²SCAN+U+rVV10 (U = 1.7 eV on Mn)", "starting_structure": "a calculated one from the Alexandria database"}, "values": {"is_altermagnet": false, "largest_spin_moment_within_a_sphere_μB": 4.4}, "ground_state": {"method": "r²SCAN+U+rVV10", "program": "dft", "energy_above_hull_meV_per_atom": 7, "magnetic_order": "antiferromagnetic", "kind_of_order_is_decided_in_this_method": false}, "notes_on_the_results": {"notes": ["In the calculated order, spins are opposed in all of the Mn–Mn pairs at 6.48 Å and in all at 7.61 Å. The real crystal's pattern can be another.", "It isn't an altermagnet, since an inversion takes one spin's atoms to the other's, which makes the two spins' bands the same at every k-point. None of the orders that were searched is one.", "The remaining notes are on the crystal's structure and ground state.", "The magnetic order is undecided, since the lowest states are too close to rank with confidence.", "The gap depends on the order: in r²SCAN+U+rVV10 and on the same k-points, another state, with a net moment of 5.0 μB per formula unit, has a gap that is 0.14 eV narrower."]}}